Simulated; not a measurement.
{"series": "one dangling bond's passivants (at H198, a dangling bond on O, backed by two Hf) in a stack of amorphous HfO₂ on monolayer MoS₂, by the passivant", "what_changes": "the passivant", "about": "These values are gathered from the members' own records, and the series may have further members that aren't given here. A pair of members is compared in the methods that have both. The methods disagree on it if two put it in opposite orders, each by more than any stated margin, and it's otherwise too close to tell if one is within that margin. Signs are counted likewise. A percentage is null where the mean size is within the margin. Agreement between methods doesn't show that they're right.", "quantities": [{"quantity": "the energy that passivation takes up, in eV, with atoms exchanged with their elements and the Fermi level at mid-gap in monolayer MoS₂", "methods_and_checks": ["Plane-wave PAW DFT, with waves that fade out about a cutoff of 510 eV and end at 561, the one k-point (¼, ¼, ¼) and 0.01 eV of Gaussian smearing. The meta-GGA r²SCAN and the screened hybrid HSE06 each relaxed all the atoms, at a fixed lattice. In this stack r²SCAN has rVV10 and HSE06 has D3(BJ), and the others have no dispersion. In the model that corrects for periodic images, the sheet has its bulk crystal's permittivities over one layer's spacing, and a further 0.6 Å of vacuum, with smoothed edges, parts it from the insulator on each side. That width was fitted to the far atoms' potentials in 58 charged states of such stacks with glasses, and in five with h-BN. The learned potential PET-MAD proposed the forms. Each defect is in its lowest held charge, and a group such as OH is whole unless a note says otherwise. A layer's band edges are calculated apart, in the same functional on a k-mesh, and lined up by the potential at its inner atoms. They are the bulk material's, and lack a thin layer's confinement, though a monolayer's are those of the lone sheet. A crystal's have r²SCAN's shift from spin–orbit coupling, which nothing else has, and a glass's lie in the tails of its bands. Against 10 measured activation energies of H₂'s reaction with dangling bonds and of the H's loss, with zero-point terms, HSE06 was 0.35 eV off on average (16% of their size). That missed our marks, but beat predicting no change between like cases. The others' mean misses were: HISS 0.36 eV (17%), r²SCAN 0.39 eV (18%). At the Si and Ge of a channel, its barriers counted from H₂ in the gas were on average 0.33 eV too low (21%), and its energies to free an H atom 0.48 eV too high (18%). Some of the measured barriers count from H₂ dissolved in the oxide, which could move that first error by 0.1 eV (6%) either way. Those are all in Si, SiGe, SiC or SiO₂, and no other material's, passivant's or step's energy was checked. r²SCAN's anharmonic X–H stretches were on average 2.6% from 12 measured ones, some of them on free surfaces. That failed our check, as it did no better between like cases than predicting no change. Against 10 measured levels of dangling bonds at Si and SiC under SiO₂, HSE06 was 0.58 eV off on average (28% of the gap). That failed our check, as it did no better between like cases than predicting no change. On Si its +1/0 levels were on average 0.31 eV too low (28%), and its 0/−1 levels 0.13 eV too high (12%). On SiC those of a C adatom over a second-layer C, which may not be the measured centre, were 2.01 eV too high (62%). Against 46 measured levels of main-group defects in bulk crystals, placed in the middle of such stacks' channels, HSE06 gave a value for 43, and was 0.13 eV off on average (7% of the gap). That missed our marks, but beat predicting no change between like cases. Against 24 measured levels of transition metals placed likewise, HSE06 was 0.18 eV off on average (13% of the gap). That passed our check. Against 9 measured levels in insulators, which are less surely assigned, HSE06 gave a value for 7, and was 0.54 eV off on average (8% of the insulator's calculated gap), mostly too low. That missed our marks, but beat predicting no change between like cases. Against 36 measured valence offsets at insulators, HSE06 was 0.73 eV off on average (36% of their size), mostly too low. That missed our marks, but beat predicting no change between like cases. HSE06's isotropic hyperfine couplings were a median of 22% from 9 measured ones. That missed our marks, but beat predicting no change between like cases."], "members": [{"member": "Cl in place of the O", "note": "At mid-gap HSE06 has the charge −1 when bare, and 0 with the passivant.", "HSE06": -0.73, "HISS": -0.52, "r²SCAN": -0.3}, {"member": "F in place of the O", "note": "At mid-gap HSE06 has the charge −1 when bare, and 0 with the passivant.", "HSE06": -2.88, "HISS": -3.18, "r²SCAN": -2.69}, {"member": "H", "note": "At mid-gap HSE06 has the charge −1 when bare, and 0 with the passivant.", "HSE06": -2.42, "HISS": -2.58, "r²SCAN": -2.12}], "agreement": {"margin": 0.05, "all methods": {"on_each_member's_sign": {"agree": 3, "disagree": 0}, "on_each_pair's_order": {"agree": 3, "disagree": 0}}, "HISS against HSE06": {"on_each_member's_sign": {"agree": 3, "disagree": 0}, "on_each_pair's_order": {"agree": 3, "disagree": 0}, "mean_difference": -0.0833, "mean_absolute_difference_as_percent_of_the_mean_size": 11.1, "mean_absolute_difference_in_changes_between_members_as_percent_of_their_mean_size": 23.7}, "r²SCAN against HSE06": {"on_each_member's_sign": {"agree": 3, "disagree": 0}, "on_each_pair's_order": {"agree": 3, "disagree": 0}, "mean_difference": 0.307, "mean_absolute_difference_as_percent_of_the_mean_size": 15.3, "mean_absolute_difference_in_changes_between_members_as_percent_of_their_mean_size": 11.2}}}]}